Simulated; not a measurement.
{"title": "On bare rutile TiO₂(110), one Ti atom takes 3 acac", "sort": "removal by an acid", "process": "A model of a step in thermal atomic layer etching. Materials and reagents are varied systematically, so this pair needn't be a known or workable etch.", "surface": "bare rutile TiO₂(110). The reacting atom is one of the top Ti atoms, chosen for its low coordination. It starts with 5 O as neighbours.", "notation": "Each energy is that of its equation's right side less the left, so it's negative where energy is released. What isn't in square brackets is a gas. acac is acetylacetonate.", "series": [{"series": "On oxides, a metal atom takes 3 acac", "what_changes": "the surface", "here": "bare rutile TiO₂(110)"}, {"series": "On the (110) face of a rutile dioxide, a metal atom takes 3 acac", "what_changes": "the compound", "here": "TiO₂"}, {"series": "On bare rutile TiO₂(110), one Ti atom takes 3 of an anionic ligand", "what_changes": "the ligand", "here": "acac"}, {"series": "On bare rutile TiO₂(110), one Ti atom takes one acac after another", "what_changes": "their number", "here": 3}], "method": {"slab": "The slab was cut from the bulk crystal, with 3 trilayers, of which the lowest is held. Its back has split water, which stands in for the crystal below. For this record DFT relaxed all but the 54 held atoms of the slab's 126 (Ti₃₆H₁₂O₇₈), in a periodic cell of 10.97 by 10.97 Å at 72° (1.15 nm²) that is 30 Å high.", "dft": "Plane-wave PAW DFT in our DFT code, with a cutoff of 570 eV (around which the plane waves fade out), the Γ point alone, Gaussian smearing of 0.02 eV and a dipole correction. Each gas is one molecule in a box, at the same cutoff. Structures were converged on r²SCAN+rVV10's own forces, to 0.03 eV/Å unless a doubt says otherwise, by our optimiser, in which a learned potential only chooses the next point. Each energy is then a single point with a search for lower electronic states, magnetic ones included. The values in HSE06-D3(BJ), rev-vdW-DF2, RPBE and ωB97M-V are such single points on r²SCAN+rVV10's structures, and not those methods' own minima or saddles. RPBE has no dispersion term, so can put a state that dispersion binds, as it does a large adsorbed molecule, far too high.", "search": "Each changed surface was searched with the potential PET-MAD-S 1.6, learned from r²SCAN without spin, with D3(BJ) added, in 480 to 576 relaxations from random starts, short hot dynamics, ligands placed anew, hops of anions and hops of protons. Only forms in which every ligand is whole and bonded to the reacting atom, and no other metal atom has moved by over 1.6 Å, were counted. Those counts include a deeper search, from new starts and with more moves of anions, for the surface with 2 acac on its Ti atom and 2 H on its O atoms and the surface with 3 acac on its Ti atom and 3 H on its O atoms. More starts were then made from these states' forms and their relatives' (with other ligands, or more or fewer, on this slab or a like one), and most were first relaxed and ranked with a second learned potential. Such a start led DFT to the given form of [the surface with 2 acac on its Ti atom and 2 H on its O atoms]. This record's counts and times leave out that ranking, and the starts that weren't kept. Molecules' shapes and spins were searched with the learned potential OrbMol-v2. DFT relaxed the lowest one or few of each, and its own lowest is given. A lower form may exist."}, "known_errors": ["This sort missed our check against whether acetylacetone etches oxide powders continuously, a little or not at all, which tests only an order. Over 9 cases, the energy of an atom's whole removal from one flat face in r²SCAN+rVV10 put 7 of 20 like pairs (35%) in the measured order, where the mark was 75% and chance gives 50%. So these energies alone don't tell which oxides an acid etches. No other acid was tested. Split afterwards, 4 of 6 pairs of one valence were right, but only 3 of the other 14. The likely reason is that these energies lack the entropy of the gas that is used up, and so favour a metal that takes more ligands.", "A search with twice the effort and another seed led DFT to a form of one of the changed surfaces over 0.1 eV lower in 11 of 46 repeated cases (by up to 1.33 eV). Those repeats were made without any deeper search. On halides, slabs with 1.5 to 2.1 times the atoms changed 12 cases' energies by 0.076 eV on average (2.1% of their mean size), and by at most 0.22. VASP, on the same structures and where it found the same total moments, changed 26 cases' energies by 0.035 eV on average (1.3% of their mean size), and by at most 0.18. A finer k-mesh changed 24 cases' energies by 0.007 eV on average (0.2% of their mean size), and by at most 0.08.", "With two or more ligands on the atom, one search alone can miss a far lower form. ", "Molecules and crystals passed our check of the changes between like cases, against measured or tabulated enthalpies, which include the vibrations that these energies lack. r²SCAN+rVV10's mean errors, with their shares of the enthalpies' mean size, were 0.17 eV (5%) for 19 sublimations of halides, 0.10 eV (9%) for 13 gaseous dimers and adducts, 0.31 eV (33%) for 9 gas reactions that each exchange two to four F for Cl (half of it from InF₃ alone) and 0.33 eV (35%) for 4 reactions that form gaseous acetylacetonates. In the first two groups its values mostly lie above the enthalpies. On r²SCAN+rVV10's structures the four shares were 4, 8, 50 and 52% in HSE06-D3(BJ); 11, 10, 39 and 46% in rev-vdW-DF2; 43, 42, 41 and 53% in RPBE; 4, 5, 35 and 24% in ωB97M-V.", "Energies are electronic ones, extrapolated to no smearing, with no zero-point, thermal or entropy terms and no spin–orbit coupling. They hold for this slab and coverage, and the slab's size wasn't varied for this case.", "These are differences between minima. No barrier was calculated, nor any decomposition of the ligands, and each gas is the one written molecule, though some would condense or form larger ones."], "doubts": ["Some of these results are doubtful; see the notes after them."], "values": [{"quantity": "energy to take up the last ligand from its acid", "definition": "[the surface with 2 acac on its Ti atom and 2 H on its O atoms] + Hacac → [the surface with 3 acac on its Ti atom and 3 H on its O atoms]", "eV": {"r²SCAN+rVV10": -0.93, "HSE06-D3(BJ)": -0.94, "rev-vdW-DF2": -0.69, "RPBE": 0.66, "ωB97M-V": -1.14}, "agreement": "The 4 methods with dispersion agree on the sign, and span 0.45 eV, or 48% of r²SCAN+rVV10's value. RPBE, without dispersion, has the opposite sign to r²SCAN+rVV10."}], "notes": ["In the search for the surface with 2 acac on its Ti atom and 2 H on its O atoms, the learned potential met a form 1.28 eV below the given one, in which a ligand was no longer bonded to the reacting atom, and which DFT didn't calculate. That form was passed over, so the state may be metastable.", "With 2 acac, the Ti atom has moved 5.3 Å from its site, and is already partly removed.", "In the search for the surface with 3 acac on its Ti atom and 3 H on its O atoms, the learned potential met a form 1.14 eV below its own lowest, in which a ligand was no longer bonded to the reacting atom, and which DFT didn't calculate. That form was passed over, so the state may be metastable.", "With 3 acac, the Ti atom has moved 5.5 Å from its site, and is already partly removed."], "states": {"about": "All of these are r²SCAN+rVV10's, unless a key names another method. An atom's number is its place in the cell, and a bonded neighbour is any atom within about 1.3 times the sum of the covalent radii. A slab's gap and edges are those of the whole thin slab at its k-points, surface states and underside included, so they aren't the material's own. The dipole is the whole cell's, and is positive where its positive end is on top. Numbers differ from state to state. Positions are those of the reacting atom, its ligands and their bonded neighbours, or of the atoms around a vacancy, with the vacuum along +z.", "each": [{"state": "the starting surface", "formula": "Ti₃₆H₁₂O₇₈", "bonded_neighbours_Å": {"Ti98": "O86 1.79, O110 1.94, O109 1.94, O119 1.94, O118 1.94"}, "bonds_that_tie_it_to_the_surface_Å": {"Ti98": [1.79, 1.94, 1.94, 1.94, 1.94]}, "bader_charges_e": {"Ti98": 2.33}, "gap_eV": {"r²SCAN+rVV10": 2.27, "HSE06-D3(BJ)": 3.43}, "band_edges_from_the_vacuum_eV": {"r²SCAN+rVV10": {"highest_filled": -7.53, "lowest_empty": -5.26}, "HSE06-D3(BJ)": {"highest_filled": -8.27, "lowest_empty": -4.84}}, "dipole_e_Å": -0.52, "positions_Å": "O86 2.40 1.74 12.84; Ti98 2.40 1.73 14.64; O109 0.49 1.84 14.97; O110 2.87 3.58 14.97; O118 1.93 -0.13 14.95; O119 4.31 1.62 14.95"}, {"state": "the surface with 2 acac on its Ti atom and 2 H on its O atoms", "formula": "Ti₃₆C₁₀H₂₈O₈₂", "other_starts_relaxed_by_dft_lie_higher_by_eV": [0.32, 0.34, 0.38, 0.44], "bonded_neighbours_Å": {"Ti98": "O121 1.80, O126 1.84, O143 1.94, O120 2.01, O129 2.14, O149 2.17", "H127": "O110 0.98", "H128": "O118 0.98"}, "bonds_that_tie_it_to_the_surface_Å": {"Ti98": [1.8, 1.84, 2.01]}, "ligands'_bonds_to_metal_atoms_Å": ["acac: O129–Ti98 2.14, O129–Ti100 2.30, O135–Ti101 1.98", "acac: O143–Ti98 1.94, O149–Ti98 2.17, O149–Ti99 2.31"], "rise_from_its_starting_place_Å": 2.14, "bader_charges_e": {"Ti98": 2.29, "O129": -1.28, "O135": -1.23, "O143": -1.23, "O149": -1.26, "sum over the ligands": -1.24}, "gap_eV": {"r²SCAN+rVV10": 2.24, "HSE06-D3(BJ)": 3.35}, "dipole_e_Å": 0.78}, {"state": "the surface with 3 acac on its Ti atom and 3 H on its O atoms", "formula": "Ti₃₆C₁₅H₃₆O₈₄", "other_starts_relaxed_by_dft_lie_higher_by_eV": [0.01, 0.11, 0.13], "bonded_neighbours_Å": {"Ti98": "O124 1.81, O162 1.86, O148 1.97, O142 1.99, O127 2.02, O133 2.07", "H141": "O110 0.97", "H170": "O118 0.98", "H171": "O123 0.97"}, "bonds_that_tie_it_to_the_surface_Å": {"Ti98": [1.81]}, "ligands'_bonds_to_metal_atoms_Å": ["acac: O127–Ti98 2.02, O133–Ti98 2.07", "acac: O142–Ti98 1.99, O148–Ti98 1.97", "acac: O156–Ti100 2.17, O162–Ti98 1.86"], "rise_from_its_starting_place_Å": 3.3, "bader_charges_e": {"Ti98": 2.37, "O127": -1.23, "O133": -1.22, "O142": -1.21, "O148": -1.21, "O156": -1.24, "O162": -1.22, "sum over the ligands": -1.73}, "gap_eV": {"r²SCAN+rVV10": 2.24, "HSE06-D3(BJ)": 3.19}, "band_edges_from_the_vacuum_eV": {"r²SCAN+rVV10": {"highest_filled": -5.39, "lowest_empty": -3.15}, "HSE06-D3(BJ)": {"highest_filled": -5.89, "lowest_empty": -2.69}}, "dipole_e_Å": 0.84, "positions_Å": "Ti98 1.97 -2.63 17.94; Ti100 3.84 -5.27 14.82; O110 2.91 3.71 15.08; O118 1.95 -0.26 14.84; O123 -0.46 -4.32 16.11; O124 1.89 -2.59 16.13; O127 1.43 -4.58 18.01; C128 1.82 -5.52 18.78; C129 1.63 -6.90 18.26; C130 2.39 -5.28 20.04; C131 2.46 -4.00 20.59; C132 2.91 -3.82 22.01; O133 2.14 -2.94 19.97; H134 0.69 -6.97 17.71; H135 1.65 -7.66 19.05; H136 2.44 -7.12 17.56; H137 2.67 -6.13 20.64; H138 3.13 -4.77 22.50; H139 2.15 -3.28 22.57; H140 3.81 -3.19 22.02; H141 2.43 2.87 14.97; O142 0.05 -2.22 18.18; C143 -0.59 -1.18 17.83; C144 -2.08 -1.30 17.84; C145 0.03 0.04 17.51; C146 1.39 0.25 17.79; C147 2.02 1.59 17.69; O148 2.17 -0.69 18.19; H149 -2.37 -2.25 17.40; H150 -2.59 -0.46 17.36; H151 -2.39 -1.34 18.89; H152 -0.59 0.90 17.27; H153 2.40 1.87 18.67; H154 1.34 2.35 17.31; H155 2.89 1.50 17.03; O156 4.14 -5.48 16.96; C157 5.11 -5.38 17.74; C158 5.56 -6.57 18.53; C159 5.78 -4.14 18.04; C160 5.07 -2.97 18.20; C161 5.66 -1.73 18.78; O162 3.81 -2.92 17.93; H163 5.52 -6.33 19.60; H164 6.60 -6.78 18.28; H165 4.96 -7.44 18.30; H166 6.77 -4.20 18.46; H167 6.57 -1.94 19.33; H168 4.92 -1.25 19.43; H169 5.87 -1.02 17.97; H170 2.39 0.54 14.49; H171 0.07 -4.72 16.81"}, {"state": "Hacac", "formula": "C₅H₈O₂", "bonded_neighbours_Å": {"H1": "O8 1.03"}, "bader_charges_e": {"H1": 0.65, "O8": -1.2}}]}, "notes_on_the_results": {"doubts": ["Binding on this face swings with the number of layers. On the bare slab, split water is bound about 0.1 eV (8%) more strongly than the mean for six and seven layers, and NH₃ within 2% of it. The slab's highest filled level lies in its lower half, about 0.3 eV inside the upper half's gap.", "In the surface with 3 acac on its Ti atom and 3 H on its O atoms the ligands come within 2.2 Å of their periodic images, so its energy is that of a crowded layer."]}, "run_times": ["r²SCAN+rVV10 relaxation in our DFT code, with the learned potential PET-MAD choosing the steps, 10 runs (126 to 171 atoms): 57 to 363 s each on 16 vCPUs (AMD EPYC, AMD EPYC 9755).", "r²SCAN+rVV10 single point in our DFT code, with a search for lower electronic states, 10 runs (126 to 171 atoms): 87 to 285 s each on 16 vCPUs (AMD EPYC, AMD EPYC 9755).", "search for low forms with the learned potential PET-MAD and D3(BJ), 7 runs (129 to 171 atoms): 1,886 to 6,589 s each on 16 vCPUs (AMD EPYC, Intel Xeon).", "search for low forms with the learned potential PET-MAD and D3(BJ) (126 atoms): 2,694 s on 32 vCPUs (AMD EPYC).", "rev-vdW-DF2 single point in our DFT code, with a search for lower electronic states, 3 runs (126 to 171 atoms): 41 to 135 s each on 16 vCPUs (AMD EPYC, AMD EPYC 9755).", "RPBE single point in our DFT code, with a search for lower electronic states, 3 runs (126 to 171 atoms): 26 to 101 s each on 16 vCPUs (AMD EPYC, AMD EPYC 9755).", "HSE06-D3(BJ) single point in our DFT code, with a search for lower electronic states, 2 runs (126 to 171 atoms): 19 to 23 s each on one H200.", "ωB97M-V single point in our DFT code, with a search for lower electronic states, 3 runs (126 to 171 atoms): 35 to 50 s each on one H100.", "HSE06-D3(BJ) single point in our DFT code, with a search for lower electronic states (156 atoms): 29 s on one H100.", "search for a molecule's low forms with the learned potential OrbMol-v2 (15 atoms): 105 s on 8 vCPUs (AMD EPYC).", "r²SCAN+rVV10 relaxation of a molecule in our DFT code, with the learned potential OrbMol-v2 choosing the steps (15 atoms): 28 s on 16 vCPUs (AMD EPYC).", "r²SCAN+rVV10 single point of a molecule in our DFT code, with a search for lower electronic states (15 atoms): 48 s on 8 vCPUs (AMD EPYC).", "rev-vdW-DF2 single point of a molecule in our DFT code, with a search for lower electronic states (15 atoms): 30 s on 8 vCPUs (AMD EPYC).", "RPBE single point of a molecule in our DFT code, with a search for lower electronic states (15 atoms): 18 s on 8 vCPUs (AMD EPYC).", "HSE06-D3(BJ) single point of a molecule in our DFT code, with a search for lower electronic states (15 atoms): 13 s on one H200.", "ωB97M-V single point of a molecule in our DFT code, with a search for lower electronic states (15 atoms): 21 s on one H200."]}